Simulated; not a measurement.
{"fragment": "cyclo[CH(O)CH2CH2CHCHCH2CH2CH]", "formula": "C8H12O", "face": "Rh(211)", "about": "Part of a network of reactions for the thermal atomic layer deposition of Rh on itself. The slab was cut from the crystal at rev-vdW-DF2's lattice (a = 3.811 Å), and is 8.4 Å thick, with its lowest 50% of atoms held. It has (111) terraces three atoms wide, between (100) steps. In rev-vdW-DF2's tests of this slab with Cl, CO and an adatom, a finer k-mesh than the energies' moved an energy of adsorption by up to 0.02 eV (1.3%), a wider cell (where the site was the same) by 0.006 eV (0.4%), and more held layers by 0.03 eV (1.7%), where the percentages are of those energies' mean size. The clean slab has no moment in rev-vdW-DF2, but r²SCAN+rVV10 has a magnetic state that is 2 meV an atom lower, which isn't used.", "method": "Plane-wave PAW DFT. rev-vdW-DF2 made the structures and vibrations, from starts that learned potentials proposed, and r²SCAN+rVV10, optB88-vdW and RPBE are single points on those structures. optB88-vdW is close kin to rev-vdW-DF2, so their agreement shows little, and RPBE has no dispersion, so it binds large fragments too weakly. A star marks what is adsorbed. Each fragment is alone in its cell on a clean face, where a film that grows is crowded and rough. Energies are electronic, with no zero-point energy unless they say so. The slab is Rh72, with its lowest 36 atoms held, in a cell of 1.07 nm² by 25 Å, with a dipole correction. Its k-mesh is 2×2 shifted for structures and 3×3 for energies, which are extrapolated from a Gaussian smearing of 0.2 eV. Each energy had a search for lower electronic states. rev-vdW-DF2's also tested for a magnet, and the other methods have spin only where it found one. Free molecules and solids were relaxed in rev-vdW-DF2 too, in cells and meshes of their own, and each method has one cutoff for them and the slab. Atoms count as bonded within 1.22 times the sum of their covalent radii plus 0.1 Å, and hollows of different stacking aren't told apart. Wavenumbers are with the slab held still, so by the reduced mass the stretch of a bond to one of its atoms is too low, by up to about half where that atom is much the lighter.", "search": "The learned potential PET-MAD relaxed 112 starts, which were made by docking it at random sites. It then tried 96 changes to the lowest. Another learned potential relaxed 144 more starts. DFT relaxed 5 of the proposed structures.", "known_errors": ["Against 9 binding energies of H, O and small molecules on Ru, Rh and Ir, derived from measurements, the mean absolute error was 0.33 eV (29% of the mean size) in rev-vdW-DF2, 0.49 (43%) in r²SCAN+rVV10, 0.33 (29%) in optB88-vdW and 0.29 (25%) in RPBE. In rev-vdW-DF2, all of them were too strong. RPBE's error is mostly that of NH₃ and two alkanes, which it binds too weakly or not at all. In rev-vdW-DF2, 7 differences between them of over 0.2 eV (0.61 on average) were 25% off, and 100% had the right sign. So rev-vdW-DF2 missed our pass mark (0.2 eV and 25%, with differences under 50% off and 85% right in sign). Trends between faces are barely tested. No measured case had a halogen, a precursor or a large ligand, or was on Mo or a compound.", "A random 75 early fragments were searched again, about three times as hard and from another seed. In rev-vdW-DF2 that found a state over 0.1 eV lower (3% of a mean formation energy) in 6 of them, by at most 0.8 eV. The larger ones among them had had about 50 to 65 starts on PET-MAD, where later ones have 112."], "first_starts_that_became_something_else_on_PET-MAD": {"[CH]1[CH][CH2][CH2][CH]2[O][CH]2[CH2][CH2]1*": 8, "cyclo[C(O)CH2CH2CH2CHCHCH2CH2]*": 5, "cyclo[C(O)CH2CH2CHCHCH2CH2CH]* + H*": 5, "[O][CH]1[CH2][CH2][CH]2[CH][CH2][CH2][CH]12*": 2, "others": 6}, "formation_energy_eV": {"reaction": "H2O(g) + 8 CH4(g) → cyclo[CH(O)CH2CH2CHCHCH2CH2CH]* + 11 H2(g)", "rev-vdW-DF2": 6.3, "r²SCAN+rVV10": 6.9, "optB88-vdW": 6.3, "RPBE": 9.64, "range": "3.34 eV, 46% of their mean size (0.60 eV without RPBE)", "signs": "agree"}, "in_rev-vdW-DF2": {"bonded": "O to 1 Rh; C to 1 Rh (×2); H to 1 Rh (×2); C to 2 Rh", "bonds_to_the_slab_Å": {"O1–Rh(s)": [1.94], "C4–Rh(s)": [2.15], "H5–Rh(s)": [1.97], "C12–Rh(s)": [2.24, 2.28], "H13–Rh(s)": [1.91], "C14–Rh(s)": [2.15]}, "own_bonds_Å": {"O1–C2": 1.41, "C2–C4": 1.53, "C4–H5": 1.15, "C4–C6": 1.53, "C6–C9": 1.54, "C9–C12": 1.52, "C12–H13": 1.15, "C12–C14": 1.43, "C14–C16": 1.51, "C2–C19": 1.53, "C16–C19": 1.53}, "bader_charge_e": -0.54, "bader_charges_e": {"O1": -0.94, "C2": 0.53, "C4": -0.13, "C6": 0.04, "C9": 0.05, "C12": -0.17, "C14": -0.08, "C16": 0.05, "C19": 0.05}, "work_function_eV": {"clean": 5.15, "with_it": 4.32}, "d_band_centre_of_the_bonded_atoms_when_clean_eV": -1.66, "largest_move_of_a_slab_atom_Å": 0.21, "wavenumbers_cm-1": "52 68 101 128 193 226 236 273 285 330 353 405 426 473 524 594 627 682 752 774 811 822 848 887 921 942 953 988 1032 1054 1060 1077 1103 1133 1157 1173 1185 1197 1234 1258 1267 1284 1288 1313 1325 1337 1389 1400 1414 1423 1452 2403 2418 2787 2834 2879 2892 2932 2941 2953 2955 2975 2997", "poses_and_their_eV_above_it_on_the_structures_mesh": [["O to 1 Rh; C to 1 Rh (×2); H to 1 Rh (×2); C to 2 Rh", 0.0], ["O to 1 Rh; C to 1 Rh (×2); C to 2 Rh; H to 1 Rh", 0.03], ["O to 2 Rh; C to 1 Rh (×3)", 0.07], ["O to 1 Rh; C to 1 Rh (×3)", 0.08], ["O to 1 Rh; C to 1 Rh (×3); H to 1 Rh", 0.12]], "structure_Å": "O1 0.00 0.00 1.91; C2 0.57 -1.08 2.62; H3 -0.24 -1.51 3.26; C4 1.04 -2.21 1.70; H5 0.07 -2.62 1.26; C6 1.69 -3.40 2.41; H7 1.09 -3.69 3.30; H8 1.66 -4.27 1.73; C9 3.16 -3.15 2.80; H10 3.70 -4.10 2.78; H11 3.25 -2.77 3.84; C12 3.83 -2.17 1.85; H13 4.95 -2.38 1.69; C14 3.59 -0.76 1.84; H15 4.38 -0.17 1.35; C16 2.85 0.07 2.86; H17 3.59 0.38 3.62; H18 2.54 1.01 2.36; C19 1.64 -0.54 3.57; H20 1.94 -1.33 4.27; H21 1.16 0.25 4.18; Rh(s) 0.40 0.25 0.03; Rh(s) 2.44 -1.56 0.21; Rh(s) 0.05 -2.36 -0.70; Rh(s) 4.63 -3.27 0.02"}, "run_times": ["a search for a fragment's poses with the learned potential PET-MAD (93 atoms): 712 s on 16 vCPUs (AMD EPYC).", "relaxations with a learned potential, and not DFT (93 atoms): 27 s on one shared H100.", "rev-vdW-DF2 relaxation of a slab, 6 runs (72 to 93 atoms): 34 to 415 s each on 16 vCPUs (AMD EPYC, Intel Xeon).", "rev-vdW-DF2 single point on a slab, with a search for lower electronic states, 3 runs (72 to 93 atoms): 25 to 532 s each on 16 vCPUs (AMD EPYC).", "r²SCAN+rVV10 single point on a slab, with a search for lower electronic states, 2 runs (72 to 93 atoms): 122 to 338 s each on 16 vCPUs (AMD EPYC).", "optB88-vdW single point on a slab, with a search for lower electronic states, 2 runs (72 to 93 atoms): 38 to 59 s each on 16 vCPUs (AMD EPYC).", "RPBE single point on a slab, with a search for lower electronic states, 2 runs (72 to 93 atoms): 29 to 240 s each on 16 vCPUs (AMD EPYC, Intel Xeon).", "rev-vdW-DF2 force constants of an adsorbate by finite differences in the DFT code, 4 runs (93 atoms): 923 to 1,527 s each on 16 vCPUs (AMD EPYC, Intel Xeon)."]}